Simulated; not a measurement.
{"formula": "Cs2LiBiBr6", "space_group": "Fm-3m", "property": "Bader charges", "method": {"name": "r²SCAN+rVV10, with Bader's analysis of the density", "program": "our DFT code", "known_error": "In our tests on over 100 crystals, our DFT code's and VASP's mean charges of an element differed by 0.01 e in the median, and by about 0.3 e at most, in perchlorates, where our DFT code's match a calculation with all the electrons."}, "notes": ["A Bader charge is not an oxidation state: in a salt it's usually smaller, and in an alloy it also counts how the atoms share the space.", "Our own script averages the atoms' charges, and gives any maximum of the density on a bond between two like atoms of a non-metal or metalloid to those atoms.", "The values leave out spin–orbit coupling.", "The remaining notes are on the crystal's structure and ground state.", "Without spin–orbit coupling, the gap in r²SCAN+rVV10 of a compound of Pb, Bi or Po can be far wider than the real one, as it is in PbTe and Bi₂Te₃.", "With spin–orbit coupling a gap in r²SCAN+rVV10 is usually too narrow, so it needn't be nearer the real one than the gap without."], "structure": {"cell": {"a": 11.069}, "sites": [["Cs", "8c", 0.25, 0.25, 0.25], ["Li", "4a", 0, 0, 0], ["Bi", "4b", 0.5, 0.5, 0.5], ["Br", "24e", 0.2437, 0, 0]], "relaxed_in": "r²SCAN+rVV10", "starting_structure": "a calculated one from the Materials Project"}, "values": {"mean_charges_e": {"Cs": 0.87, "Li": 0.91, "Bi": 1.54, "Br": -0.7}, "mean_basin_volumes_Å3": {"Cs": 39.6, "Li": 3.9, "Bi": 21.0, "Br": 39.2}}, "ground_state": {"method": "r²SCAN+rVV10", "program": "our DFT code", "energy_above_hull_meV_per_atom": 1, "magnetic_order": "none"}, "run_times": {"this_property": ["Our DFT code, r²SCAN+rVV10 single point with Bader charges (10 atoms, 5×5×5 k-mesh): 18 s on 4 vCPUs (Intel Xeon)."]}}